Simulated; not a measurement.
{"title": "First ligand exchange, on α-cristobalite SiO₂(101) with 4.9 single silanols per nm²: Ti(OtBu)₄ binds at O–H and loses OtBu as tBuOH", "sort": "first ligand exchange", "process": "Steps of this sort occur in a precursor's half-cycle of atomic layer deposition. These molecules and this surface are one of many combinations that were calculated for comparison, and need not be a working process.", "equation": "O–H* + Ti(OtBu)₄ → O–Ti(OtBu)₃* + tBuOH", "notation": "A star marks what is bound to the surface. OtBu is tert-butoxo.", "surface": "α-cristobalite SiO₂(101) with 4.9 single silanols per nm²", "molecules": ["Ti(OtBu)₄, tetrakis(tert-butoxo)titanium", "tBuOH, tert-butanol"], "series": [{"series": "on several surfaces: Ti(OtBu)₄ binds at X–H and loses OtBu as tBuOH", "what_changes": "the surface", "here": "α-cristobalite SiO₂(101) with 4.9 single silanols per nm²"}, {"series": "on α-cristobalite SiO₂(101) with 4.9 single silanols per nm²: M(OtBu)₄ binds at O–H and loses OtBu as tBuOH", "what_changes": "the central atom M", "here": "Ti"}, {"series": "on α-cristobalite SiO₂(101) with 4.9 single silanols per nm²: TiL₄ binds at O–H and loses L as HL", "what_changes": "the ligand L", "here": "OtBu"}], "method": {"slab": "The slab was cut from the bulk crystal, with two sheets of tetrahedra. Its lowest layers are held at the bulk's places, and their cut bonds are capped with H. Its top was annealed with the learned potential PET-MAD-S 1.6, and r²SCAN+rVV10 then chose among several forms. The cell has r²SCAN+rVV10's own lattice constants. For this record DFT relaxed all but the 40 held atoms of the slab's 112 (Si₃₂H₁₆O₆₄), in a periodic cell of 12.86 by 12.86 Å at 99° (1.63 nm²) that is 30 Å high. Any DFT that went into making the slab beforehand, as for its lattice constants, was done in our DFT code, another plane-wave PAW code.", "dft": "Plane-wave PAW DFT in VASP 6.6.1, with a cutoff of 500 eV, the Γ point alone, Gaussian smearing of 0.01 eV and a dipole correction. Each gas is one molecule in a box, at the same cutoff. The PAW datasets are VASP's C_GW_new, H_GW, O_GW_new, Si and Ti_sv_GW, whose projectors are applied in real space on slabs. Structures were converged on r²SCAN+rVV10's own forces, to 0.03 eV/Å unless a doubt says otherwise, by our optimiser, in which a learned potential only chooses the next point. Each energy is then a single point from a fresh start, with its total moment held at a whole number. Where a closed shell on a slab had orbitals that polarise easily, or a narrow gap, a start with opposed moments was tried too, and a triplet if that won, if the gap was narrow or, in r²SCAN+rVV10, if one atom had filled and empty levels close together. A molecule with a small gap was tried at other total moments. Other methods began from r²SCAN+rVV10's moments, and on a slab kept an open shell's total. The lowest state is given, and that search can miss a lower one. The values in HSE06-D3(BJ), rev-vdW-DF2 and RPBE are such single points on r²SCAN+rVV10's structures, and not those methods' own minima or saddles. RPBE has no dispersion term, so can put a state that dispersion binds, as it does a large adsorbed molecule, far too high. Short launches in RPBE start each run, seed its spins, and print the charges of r²SCAN+rVV10's orbitals, which they then hold still. Their energies and forces, of which VASP can warn, aren't used.", "search": "Paths were searched with the potential PET-MAD (PET-MAD-S 1.6, learned from r²SCAN without spin), with D3(BJ) added. From 16 choices of reacting atoms it relaxed 217 poses with the bonds half made, tried to climb from 32 of them to saddles, and drove the bonds from 20 other starts, and found 49 paths, repeats included. The choices were of these sorts: at an OH bonded to one Si, with that group's own hydrogen; at an OH bonded to one Si, with the proton of a neighbour, an OH bonded to one Si; at an OH bonded to one Si, with that group's own hydrogen, from a start that also touches an OH bonded to one Si. A second learned potential made 174 further searches for saddles and relaxed 200 poses of the adsorbed gas. The path that is given began as the second potential's proposal. 9 of the lowest paths were then tried in DFT. The record gives one that runs downhill from the gas if there is one, and otherwise the lowest, preferring those without side reactions. Each saddle has a negative curvature in DFT, and was followed down on both sides. A lower path, or another reaction altogether, may exist. Any barrier between the gas and the path's start wasn't searched for in DFT.", "clusters": "A value “on a cluster” is the slab's in HSE06-D3(BJ), plus the named method's less HSE06-D3(BJ)'s on C16H44O6Si2Ti, which is cut from each structure around the reacting atoms, with H on its 6 cut bonds. A gas is its own cluster. Those runs are PySCF's, all-electron and scalar-relativistic (X2C), with density fitting and no counterpoise correction. The functionals are in x2c-TZVPPall with added diffuse functions, and the VV10 and rVV10 terms are evaluated on densities that were converged without them. Whatever the cluster leaves out, such as most of a molecule's binding by dispersion, stays the hybrid's. As a test of the cut, the change from r²SCAN+rVV10 to HSE06-D3(BJ) in the barrier differs by 0.01 eV between cluster and slab, or 2% of that value. In six other cases, ωB97M-V's values on a cluster lay a mean 0.07 eV (6%) from its values on the whole slab in our DFT code, mostly binding more, and 0.19 eV (25%) for one adsorption.", "zero_point_terms": "They are harmonic, from the vibrations of 12 atoms at and around the reacting bonds, with all the others held. Each is for r²SCAN+rVV10's own states, and needn't suit a method whose value is between others. None is given for a value whose free molecule isn't wholly among those atoms. DFT's are from central differences of 0.03 Å, which soften the turning of an X–H, so that a free H₂'s or HF's reads up to about 200i cm⁻¹. "}, "known_errors": ["This sort of step missed our check against measurements. Against 4 measured apparent activation energies, of silanes with silica's OH and of water with Al–CH₃, with zero-point terms added, r²SCAN+rVV10 was off by 0.27 eV on average (31% of their mean size), and too low in 2. On the same structures the error was 0.26 eV (30%) in HSE06-D3(BJ), 0.28 eV (33%) in rev-vdW-DF2, 0.48 eV (56%) in RPBE. Of 5 differences over 0.3 eV between those cases, r²SCAN+rVV10 had the right sign in 3, and was off by 0.45 eV (55%) on average. One reference was measured in supercritical CO₂, and one is our slope through two measured rates. No barrier of a metal precursor, or on a nitride, was checked. As a rough test of energies, one molecule's ligand exchanges in r²SCAN+rVV10 released this share of a whole cycle's measured heat, which includes the film's condensation: 72% for Al₂O₃. These checks, and any counts of repeated searches, are from calculations in our DFT code, another code. On our DFT code's structures for 81 cases, VASP's barriers and energies differed from that code's by a mean 0.016 eV in r²SCAN+rVV10 (1.4% of their mean size), by 0.009 eV or less in HSE06-D3(BJ) and RPBE (under 1%), and by 0.031 eV in rev-vdW-DF2 (3%). In the 38 quickest of 64 cases that were repeated whole, r²SCAN+rVV10's values differed by a median 0.013 eV (1%). But three of those searches ended with another path or site, and had values up to fourfold, or 1.5 eV, apart.", "In 97 random steps of this kind, searched with one potential, a second search with twice the tries found a path more than 0.1 eV lower, or one with no barrier, in 16, where barriers averaged 0.9 eV. Three slower ones hadn't ended, and neither search can find a mechanism that wasn't among its routes.", "In our DFT code, a finer k-mesh moved barriers and reaction energies by under 0.01 eV on average (under 1%), and by 0.17 eV at most.", "Energies are electronic ones, extrapolated to no smearing, with no zero-point, thermal or entropy terms and no spin–orbit coupling. They hold for this slab and coverage, and the slab's size wasn't varied for this case."], "reacting_bonds": {"site_and_mechanism": "at an OH bonded to one Si, with that group's own hydrogen, from a start that also touches an OH bonded to one Si (as the search began, since a pair that it drew together doesn't meet on the path)", "bonds_to_form": ["H109–O132", "Ti113–O105"], "bonds_to_break": ["O105–H109"], "pairs_that_the_search_drew_together": ["Ti113–O98"], "bonds_free_to_break_or_stay": ["Ti113–O132"]}, "outcome": "One saddle was found on the path.", "values": [{"quantity": "barrier", "definition": "The energy of the saddle less that of the path's start.", "eV": {"r²SCAN+rVV10": 0.45, "HSE06-D3(BJ)": 0.55, "rev-vdW-DF2": 0.52, "RPBE": 0.97, "ωB97M-V on a cluster": 0.55}, "agreement": "The slab's 3 methods with dispersion span 0.10 eV, or 22% of r²SCAN+rVV10's value.", "zero_point_term_to_add_eV": {"r²SCAN+rVV10": -0.09}}, {"quantity": "saddle's energy from the gas", "definition": "The energy of the saddle less that of the reactants apart. It's negative where the saddle lies below the gas's level.", "eV": {"r²SCAN+rVV10": -0.88, "HSE06-D3(BJ)": -0.79, "rev-vdW-DF2": -0.69, "RPBE": 1.4, "ωB97M-V on a cluster": -0.79}, "agreement": "The slab's 3 methods with dispersion agree on the sign, and span 0.19 eV, or 22% of r²SCAN+rVV10's value. RPBE, without dispersion, has the opposite sign to r²SCAN+rVV10."}, {"quantity": "reverse barrier", "definition": "The energy of the saddle less that of the path's end.", "eV": {"r²SCAN+rVV10": 0.17, "HSE06-D3(BJ)": 0.18, "rev-vdW-DF2": 0.11, "RPBE": -0.05, "ωB97M-V on a cluster": 0.27}, "agreement": "The slab's 3 methods with dispersion span 0.07 eV, or 41% of r²SCAN+rVV10's value. RPBE, without dispersion, has the opposite sign to r²SCAN+rVV10.", "zero_point_term_to_add_eV": {"r²SCAN+rVV10": -0.1}}, {"quantity": "largest rise", "definition": "Each method's own largest rise from one state to a later one, between the reactants and the products, among the states that it calculated. In r²SCAN+rVV10 it's from the path's start to the saddle.", "eV": {"r²SCAN+rVV10": 0.45, "HSE06-D3(BJ)": 0.55, "rev-vdW-DF2": 0.52, "RPBE": 1.45, "ωB97M-V on a cluster": 0.55}, "agreement": "The slab's 3 methods with dispersion span 0.10 eV, or 22% of r²SCAN+rVV10's value.", "zero_point_term_to_add_eV": {"r²SCAN+rVV10": -0.09}}, {"quantity": "adsorption energy", "definition": "The energy of the path's start less that of the reactants apart. It's negative where the gas binds, before it reacts. Only places near the reacting sites were searched.", "eV": {"r²SCAN+rVV10": -1.34, "HSE06-D3(BJ)": -1.34, "rev-vdW-DF2": -1.21, "RPBE": 0.43, "ωB97M-V on a cluster": -1.34}, "agreement": "The slab's 3 methods with dispersion agree on the sign, and span 0.13 eV, or 10% of r²SCAN+rVV10's value. RPBE, without dispersion, has the opposite sign to r²SCAN+rVV10."}, {"quantity": "reaction energy", "definition": "The energy of the products apart less that of the reactants apart. It's negative where the step releases energy. The surface after was relaxed from this path's end, and may not be in its lowest form.", "eV": {"r²SCAN+rVV10": -1.09, "HSE06-D3(BJ)": -1.21, "rev-vdW-DF2": -0.98, "RPBE": -0.05, "ωB97M-V on a cluster": -1.18}, "agreement": "The slab's 3 methods with dispersion agree on the sign, and span 0.23 eV, or 21% of r²SCAN+rVV10's value. RPBE, without dispersion, has the same sign as r²SCAN+rVV10."}, {"quantity": "reaction energy to the lowest product found", "definition": "The same equation's energy, to the lowest product of a separate search over sites and conformers, which a learned potential proposed and DFT relaxed. No path to that product was calculated. This case's series take this value. Its route or site, before it relaxed: at an OH bonded to one Si, with that group's own hydrogen, from a start that also touches an OH bonded to one Si. In it O98 is bonded to Si74 and Ti113; O105 is bonded to H109 and Si81; Ti113 is bonded to O118, O146, O98 and O160. It's the lower of the two in r²SCAN+rVV10, but in RPBE the product of the plain reaction energy lies lower.", "eV": {"r²SCAN+rVV10": -1.19, "HSE06-D3(BJ)": -1.29, "rev-vdW-DF2": -1.07, "RPBE": 0.01}, "agreement": "The slab's 3 methods with dispersion agree on the sign, and span 0.22 eV, or 18% of r²SCAN+rVV10's value."}, {"quantity": "reaction energy before anything leaves", "definition": "The energy of the path's end less that of the reactants apart.", "eV": {"r²SCAN+rVV10": -1.05, "HSE06-D3(BJ)": -0.97, "rev-vdW-DF2": -0.81, "RPBE": 1.45, "ωB97M-V on a cluster": -1.06}, "agreement": "The slab's 3 methods with dispersion agree on the sign, and span 0.24 eV, or 23% of r²SCAN+rVV10's value. RPBE, without dispersion, has the opposite sign to r²SCAN+rVV10."}, {"quantity": "desorption energy of what leaves", "definition": "The energy of the products apart less that of the path's end. It includes the surface's relaxation afterwards, and no barrier to it was searched for.", "eV": {"r²SCAN+rVV10": -0.03, "HSE06-D3(BJ)": -0.24, "rev-vdW-DF2": -0.18, "RPBE": -1.5, "ωB97M-V on a cluster": -0.12}, "agreement": "The slab's 3 methods with dispersion agree on the sign, and span 0.21 eV."}], "rate_constants": {"about": "log₁₀ of rates in s⁻¹ over one saddle at one site, by harmonic transition-state theory. Each takes its method's energies, and r²SCAN+rVV10's quantum vibrations of the atoms that the zero-point terms cover, with those under 50 cm⁻¹ raised to that. The spread is that of the methods with dispersion. It isn't the whole error, since tunnelling, other paths, anharmonic motion and the other atoms' entropy are left out. None is given where a barrier is too low for the theory, or from a molecule that the method binds by under 3kT. They haven't been checked against measurements, and aren't rates of growth or etching.", "tables": [{"of": "From the path's start over the saddle. The molecule can desorb instead, so this doesn't rank gases by how readily they react.", "rates": [{"celsius": 100, "log10_per_second": {"r²SCAN+rVV10": 7.7, "HSE06-D3(BJ)": 6.4, "rev-vdW-DF2": 6.9, "RPBE": null, "ωB97M-V on a cluster": 6.4}, "spread_in_decades": 1.3}, {"celsius": 200, "log10_per_second": {"r²SCAN+rVV10": 8.8, "HSE06-D3(BJ)": 7.8, "rev-vdW-DF2": 8.1, "RPBE": null, "ωB97M-V on a cluster": 7.7}, "spread_in_decades": 1.1}, {"celsius": 300, "log10_per_second": {"r²SCAN+rVV10": 9.5, "HSE06-D3(BJ)": 8.7, "rev-vdW-DF2": 9.0, "RPBE": null, "ωB97M-V on a cluster": 8.6}, "spread_in_decades": 0.9}, {"celsius": 400, "log10_per_second": {"r²SCAN+rVV10": 10.0, "HSE06-D3(BJ)": 9.3, "rev-vdW-DF2": 9.5, "RPBE": null, "ωB97M-V on a cluster": 9.2}, "spread_in_decades": 0.8}]}]}, "notes": ["HSE06-D3(BJ)'s exact exchange is on VASP's coarser grid (PRECFOCK = Fast). "], "states": {"about": "All of these are r²SCAN+rVV10's, unless a key names another method. An atom's number is its place in the cell, and a bonded neighbour is any atom within about 1.3 times the sum of the covalent radii, which at a saddle can be a mere contact. Energies count from the surface before the step, with any arriving gas far away. An imaginary wavenumber is from DFT's curvature along a direction that the optimiser's model gave, so its size is roughly a lower limit. Stiff vibrations are the harmonic ones above 1300 cm⁻¹, of the atoms around the reacting bonds alone. A slab's gap and edges are those of the whole thin slab at its k-points, surface states and underside included, so they aren't the material's own. Where a molecule has no bound empty level, its LUMO is a state of its box. The dipole is the whole cell's, and is positive where its positive end is on top. Bader's charges are from VASP's smooth valence density, in basins that critic2 found, and in tests lay up to 0.23 e from those of our DFT code (about 6% of Si's, and 10% of H's). ", "in_order": [{"state": "the surface before the step", "is": "a minimum", "lengths_Å": {"O105–H109": 0.96}, "stiff_vibrations_per_cm": [3705, 3772], "bonded_neighbours_Å": {"O98": "H102 0.97, Si74 1.63", "O105": "H109 0.96, Si81 1.63", "H109": "O105 0.96"}, "bader_charges_e": {"O98": -1.48, "O105": -1.48, "H109": 0.69}, "gap_eV": {"r²SCAN+rVV10": 6.71, "HSE06-D3(BJ)": 7.76}, "band_edges_from_the_vacuum_eV": {"r²SCAN+rVV10": {"highest_filled": -8.31, "lowest_empty": -1.6}, "HSE06-D3(BJ)": {"highest_filled": -9.2, "lowest_empty": -1.44}}, "dipole_e_Å": -0.1}, {"state": "the arriving gas", "is": "a molecule of TiC₁₆H₃₆O₄", "lengths_Å": {"Ti113–O132": 1.8}, "bonded_neighbours_Å": {"Ti113": "O118 1.80, O146 1.80, O132 1.80, O160 1.81", "O132": "C129 1.42, Ti113 1.80"}, "bader_charges_e": {"Ti113": 2.23, "O132": -1.16}, "homo_lumo_gap_eV": {"r²SCAN+rVV10": 4.66, "HSE06-D3(BJ)": 5.93}}, {"state": "the path's start", "is": "a minimum", "energy_eV": -1.34, "lengths_Å": {"H109–O132": 1.67, "Ti113–O105": 3.38, "O105–H109": 0.99, "Ti113–O98": 4.07, "Ti113–O132": 1.83}, "stiff_vibrations_per_cm": [3243, 3436], "bonded_neighbours_Å": {"O98": "H102 0.98, Si74 1.62", "O105": "H109 0.99, Si81 1.62", "H109": "O105 0.99", "Ti113": "O118 1.78, O146 1.79, O132 1.83, O160 1.85", "O132": "C129 1.45, Ti113 1.83"}, "bader_charges_e": {"O98": -1.51, "O105": -1.55, "H109": 0.73, "Ti113": 2.23, "O132": -1.18, "sum over the atoms from the gas": 0.11}, "gap_eV": {"r²SCAN+rVV10": 4.48, "HSE06-D3(BJ)": 5.75}, "dipole_e_Å": 0.89}, {"state": "the saddle", "is": "a saddle", "energy_eV": -0.88, "lengths_Å": {"H109–O132": 1.12, "Ti113–O105": 2.34, "O105–H109": 1.3, "Ti113–O98": 3.88, "Ti113–O132": 1.99}, "angles_deg": {"O105–H109–O132": 146, "Ti113–O132–H109": 84, "H109–O105–Ti113": 66, "O132–Ti113–O105": 64}, "imaginary_wavenumber_per_cm": 290, "stiff_vibrations_per_cm": [1905, 3347], "bonded_neighbours_Å": {"O98": "H102 0.98, Si74 1.62", "O105": "Si81 1.60, Ti113 2.34", "H109": "O132 1.12", "Ti113": "O146 1.78, O118 1.79, O160 1.85, O132 1.99, O105 2.34", "O132": "H109 1.12, C129 1.46, Ti113 1.99"}, "bader_charges_e": {"O98": -1.51, "O105": -1.52, "H109": 0.66, "Ti113": 2.26, "O132": -1.23}, "gap_eV": {"r²SCAN+rVV10": 4.15, "HSE06-D3(BJ)": 5.43}, "dipole_e_Å": 0.9}, {"state": "the path's end", "is": "a minimum", "energy_eV": -1.05, "lengths_Å": {"H109–O132": 0.97, "Ti113–O105": 1.98, "O105–H109": 2.18, "Ti113–O98": 3.83, "Ti113–O132": 2.26}, "stiff_vibrations_per_cm": [1373, 3151, 3670], "bonded_neighbours_Å": {"O98": "H102 0.99, Si74 1.62", "O105": "Si81 1.59, Ti113 1.98", "H109": "O132 0.97", "Ti113": "O146 1.77, O118 1.81, O160 1.87, O105 1.98, O132 2.26", "O132": "H109 0.97, C129 1.49, Ti113 2.26"}, "bader_charges_e": {"O98": -1.54, "O105": -1.5, "H109": 0.66, "Ti113": 2.29, "O132": -1.21}, "gap_eV": {"r²SCAN+rVV10": 4.08, "HSE06-D3(BJ)": 5.31}, "dipole_e_Å": 0.67}, {"state": "the surface after the step", "is": "a minimum", "lengths_Å": {"Ti113–O105": 1.84, "Ti113–O98": 3.5}, "stiff_vibrations_per_cm": [3199], "bonded_neighbours_Å": {"O98": "H102 0.99, Si74 1.62", "O105": "Si81 1.61, Ti113 1.84", "Ti113": "O118 1.77, O146 1.78, O160 1.84, O105 1.84"}, "bader_charges_e": {"O98": -1.5, "O105": -1.44, "Ti113": 2.24}, "gap_eV": {"r²SCAN+rVV10": 4.67, "HSE06-D3(BJ)": 5.96}, "band_edges_from_the_vacuum_eV": {"r²SCAN+rVV10": {"highest_filled": -6.69, "lowest_empty": -2.01}, "HSE06-D3(BJ)": {"highest_filled": -7.49, "lowest_empty": -1.53}}, "dipole_e_Å": 0.54}, {"state": "the leaving gas", "is": "a molecule of C₄H₁₀O", "lengths_Å": {"H109–O132": 0.96}, "stiff_vibrations_per_cm": [1325, 3768], "bonded_neighbours_Å": {"H109": "O132 0.96", "O132": "H109 0.96, C129 1.44"}, "bader_charges_e": {"H109": 0.61, "O132": -1.18}, "homo_lumo_gap_eV": {"r²SCAN+rVV10": 6.2, "HSE06-D3(BJ)": 6.81}}]}, "structures": {"about": "Positions in Å of the reacting groups and the atoms that hold them, with the vacuum along +z. The slab is periodic in its plane, so two bonded atoms may be printed a cell apart. The minima and saddles are r²SCAN+rVV10's.", "the path's start": "Si74 1.22 10.64 12.40; Si81 5.06 12.19 12.72; O98 1.39 11.43 13.81; H102 1.84 11.07 14.61; O105 4.87 11.26 14.03; H109 5.17 11.47 14.94; Ti113 3.70 11.84 17.14; C114 4.52 12.63 20.89; C115 3.28 12.02 20.25; C116 2.88 10.75 20.99; C117 2.13 13.02 20.21; O118 3.60 11.65 18.91; H119 5.33 11.90 20.93; H120 4.86 13.49 20.31; H121 4.29 12.96 21.91; H122 1.99 10.30 20.55; H123 3.69 10.02 20.96; H124 2.66 10.97 22.04; H125 2.42 13.91 19.64; H126 1.85 13.32 21.22; H127 1.26 12.57 19.72; C128 7.70 11.67 15.89; C129 6.74 11.03 16.90; C130 7.09 11.44 18.32; C131 6.74 9.52 16.77; O132 5.41 11.51 16.59; H133 7.65 12.76 15.95; H134 8.73 11.35 16.10; H135 7.46 11.36 14.87; H136 7.09 12.53 18.43; H137 8.08 11.07 18.59; H138 6.36 11.02 19.02; H139 7.75 9.12 16.91; H140 6.07 9.07 17.51; H141 6.40 9.21 15.77; C142 4.89 14.98 17.75; C143 3.92 14.83 16.59; C144 4.67 14.91 15.26; C145 2.82 15.87 16.68; O146 3.30 13.53 16.66; H147 5.41 15.94 17.69; H148 4.36 14.93 18.71; H149 5.65 14.19 17.73; H150 3.99 14.75 14.43; H151 5.46 14.16 15.23; H152 5.13 15.90 15.14; H153 2.11 15.74 15.86; H154 2.28 15.77 17.63; H155 3.25 16.87 16.62; C156 3.02 8.64 17.49; C157 1.95 9.44 16.76; C158 0.77 9.77 17.67; C159 1.48 8.65 15.55; O160 2.52 10.69 16.30; H161 3.85 8.42 16.81; H162 3.40 9.19 18.36; H163 2.61 7.69 17.85; H164 0.30 8.86 18.04; H165 0.02 10.35 17.12; H166 1.11 10.36 18.53; H167 1.10 7.67 15.85; H168 2.31 8.49 14.86; H169 0.67 9.17 15.02", "the saddle": "Si74 1.24 10.61 12.37; Si81 5.04 12.22 12.85; O98 1.40 11.35 13.81; H102 1.98 10.98 14.52; O105 4.87 11.55 14.30; H109 5.85 11.59 15.16; Ti113 4.16 11.70 16.52; C114 5.14 12.35 20.33; C115 3.91 11.72 19.67; C116 3.59 10.41 20.38; C117 2.72 12.68 19.73; O118 4.20 11.44 18.30; H119 5.94 11.62 20.43; H120 5.51 13.20 19.74; H121 4.88 12.70 21.33; H122 2.69 9.94 19.98; H123 4.42 9.71 20.27; H124 3.44 10.59 21.44; H125 2.96 13.62 19.24; H126 2.46 12.88 20.77; H127 1.85 12.25 19.23; C128 8.37 11.33 15.51; C129 7.36 10.98 16.59; C130 7.80 11.50 17.95; C131 7.06 9.49 16.65; O132 6.13 11.67 16.24; H133 8.59 12.40 15.52; H134 9.30 10.78 15.65; H135 7.97 11.08 14.52; H136 7.95 12.58 17.91; H137 8.75 11.03 18.24; H138 7.05 11.27 18.70; H139 7.97 8.92 16.87; H140 6.32 9.29 17.43; H141 6.68 9.13 15.69; C142 5.07 14.85 17.55; C143 4.04 14.74 16.44; C144 4.68 15.09 15.11; C145 2.84 15.61 16.74; O146 3.57 13.37 16.34; H147 5.51 15.85 17.54; H148 4.62 14.69 18.53; H149 5.88 14.12 17.40; H150 3.99 14.90 14.28; H151 5.59 14.50 14.95; H152 4.96 16.15 15.09; H153 2.10 15.55 15.93; H154 2.36 15.30 17.67; H155 3.15 16.66 16.84; C156 3.32 8.46 17.27; C157 2.27 9.29 16.55; C158 1.16 9.77 17.48; C159 1.67 8.46 15.43; O160 2.90 10.46 15.97; H161 4.07 8.12 16.55; H162 3.82 9.04 18.05; H163 2.86 7.58 17.73; H164 0.64 8.93 17.94; H165 0.44 10.36 16.92; H166 1.58 10.40 18.28; H167 1.23 7.55 15.83; H168 2.46 8.17 14.72; H169 0.89 9.00 14.90", "the path's end": "Si74 1.26 10.62 12.37; Si81 5.06 12.19 12.87; O98 1.43 11.38 13.79; H102 2.00 11.03 14.52; O105 4.89 11.55 14.32; H109 6.53 12.66 15.25; Ti113 4.36 11.71 16.22; C114 5.87 12.11 19.85; C115 4.58 11.47 19.36; C116 4.39 10.12 20.05; C117 3.40 12.39 19.66; O118 4.67 11.26 17.95; H119 6.71 11.42 19.71; H120 6.08 13.03 19.30; H121 5.80 12.34 20.91; H122 3.45 9.65 19.77; H123 5.21 9.44 19.79; H124 4.40 10.26 21.14; H125 3.51 13.34 19.14; H126 3.34 12.59 20.74; H127 2.45 11.95 19.35; C128 8.57 11.75 15.06; C129 7.82 11.67 16.37; C130 8.58 12.42 17.45; C131 7.52 10.23 16.76; O132 6.52 12.37 16.17; H133 8.80 12.79 14.81; H134 9.52 11.21 15.13; H135 7.99 11.32 14.25; H136 8.75 13.46 17.14; H137 9.55 11.95 17.62; H138 8.03 12.43 18.39; H139 8.46 9.68 16.89; H140 6.94 10.19 17.68; H141 6.96 9.73 15.96; C142 5.11 15.02 17.53; C143 4.06 14.79 16.45; C144 4.59 15.26 15.11; C145 2.76 15.48 16.82; O146 3.77 13.38 16.32; H147 5.40 16.08 17.52; H148 4.73 14.80 18.52; H149 6.00 14.42 17.34; H150 3.93 14.95 14.30; H151 5.59 14.84 14.92; H152 4.68 16.35 15.09; H153 2.01 15.34 16.04; H154 2.37 15.08 17.76; H155 2.93 16.56 16.94; C156 3.49 8.47 17.00; C157 2.37 9.36 16.50; C158 1.42 9.80 17.61; C159 1.59 8.60 15.43; O160 2.93 10.55 15.88; H161 4.10 8.12 16.17; H162 4.13 9.00 17.71; H163 3.07 7.59 17.50; H164 0.94 8.93 18.06; H165 0.65 10.46 17.20; H166 1.97 10.34 18.38; H167 1.19 7.68 15.86; H168 2.26 8.32 14.62; H169 0.76 9.18 15.03"}, "run_times": ["search for the step's paths with the learned potential PET-MAD and D3(BJ) (169 atoms): 6,304 s on 16 vCPUs (AMD EPYC).", "first guesses at the step's saddles with the learned potential PET-MAD and D3(BJ) (169 atoms): 1,429 s on 16 vCPUs (AMD EPYC).", "searches for saddles and their ends with a learned potential, and not DFT, 3 runs (169 atoms): 34 to 154 s each on one shared H100.", "relaxations with a learned potential, and not DFT, 2 runs (154 to 169 atoms): 51 to 66 s each on one shared H100.", "checks of the proposed structures with the learned potential PET-MAD and D3(BJ), 2 runs (169 atoms): 114 to 448 s each on 8 vCPUs (AMD EPYC).", "search for the lowest product with the learned potential PET-MAD and D3(BJ) (169 atoms): 959 s on 16 vCPUs (Intel Xeon).", "single points of a molecule or a capped cluster in HSE06-D3(BJ), ωB97M-V, r²SCAN+rVV10, in a triple-zeta basis, in PySCF, 2 runs (12 to 15 atoms): 40 to 50 s each on 8 vCPUs (AMD EPYC).", "single points of a molecule or a capped cluster in HSE06-D3(BJ), ωB97M-V, r²SCAN+rVV10, in a triple-zeta basis, in PySCF, 2 runs (54 to 57 atoms): 576 to 847 s each on 32 vCPUs (Intel Xeon).", "single points of a molecule or a capped cluster in HSE06-D3(BJ), ωB97M-V, r²SCAN+rVV10, in a triple-zeta basis, in PySCF, in which at least one calculation stopped for want of memory, 3 runs (69 atoms): 429 to 497 s each on 32 vCPUs (AMD EPYC, Intel Xeon).", "single points of a molecule or a capped cluster in HSE06-D3(BJ), ωB97M-V, r²SCAN+rVV10, in a triple-zeta basis, in PySCF, 3 runs (69 atoms): 866 to 1,093 s each on 60 vCPUs (AMD EPYC)."]}